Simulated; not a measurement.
{"conductor": "Ti (hcp)", "boundary": "(11-21)[1-100] symmetric tilt boundary", "disorientation_deg": 35, "series": ["The resistance of grain boundaries in Ti (hcp): symmetric tilt about [1-100]", "The resistance of grain boundaries in Ti (hcp): twins by 180° about the boundary's normal", "The resistance of the (11-21)[1-100] symmetric tilt boundary in hcp conductors"], "method": "Landauer transmission at zero bias between two semi-infinite perfect crystals, from plane-wave PAW DFT in our DFT code, in r²SCAN, PBEsol and LAK (the meta-GGA of Lebeda, Aschebrock and Kümmel), all on one structure. The junction's potential comes from a slab of 78 atoms, with about 15 Å or more of each crystal, k-points that span 38 Å or more, a Gaussian smearing of 0.1 eV and no search for lower electronic states. Each crystal's potential comes from a bulk run of its own. The plane waves fade out smoothly around 360 eV in r²SCAN, 330 eV in PBEsol and 570 eV in LAK. The conductance per area, G, is averaged over the electrons' energies at 300 K, with the atoms at rest, and is summed over 1,009 inequivalent k-points in r²SCAN, which the program refined. With G₁ and G₂ the perfect crystals' ballistic conductances, the specific resistance is 1/G − (1/G₁ + 1/G₂)/2, a formula that takes the arriving electrons' directions to be randomised. 1 fΩ m² is 10⁻¹⁵ Ω m². In r²SCAN, PBEsol and LAK we left out the program's second self-consistent run, at 300 K and on refined k-points.", "structure_found_by": "The clean boundary is flat, ordered and at 0 K. 12,487 trials on interatomic potentials, ranked by the learned potential PET-MAD, proposed its forms. r²SCAN relaxed the best in a periodic bicrystal, whose boundaries are about 13 Å apart, and this is the lowest that ended soundly, or the simplest that ties with it. It was then set between two perfect crystals at r²SCAN's lattice, which were held at the offset of that bicrystal's grains, and r²SCAN relaxed the 25 Å between them again, in a slab with about 7 Å or more of each.", "tests": "On 15 ordered grain boundaries in 11 conductors, 25 Å of each crystal in the slab changed the resistance by at most 0.5%. Relaxing a region about 10 Å thicker around each of those boundaries changed its resistance by at most 2%. As a second code, SIESTA with TBtrans repeated 200 of our smaller ordered boundaries in PBEsol, on the same structures and by the same formula. Of those, 95 had a guest, and 183 were drawn at random. It gave no result on 2 more. Our DFT code's whole resistance differed from SIESTA's by a median 1.3%, and by at most 20%.", "lab_check": "This method missed its lab check. As a share of what measured polycrystals show for each boundary crossed, which is itself uncertain by up to twofold, the median resistance of clean coincidence boundaries was about 90% in Al, 20% in Cu and 20% in Ni. Against less certain measurements it was about 50% in Au and 80% in Mo. Aluminium's coherent twin resisted 9 times as much as in its one measurement, in each of two programs. Earlier studies by this method missed too, as real boundaries in bulk metals resisted more than the calculated ones.", "doubts": ["Some of these results are doubtful; see the notes after them."], "results": {"r²SCAN": {"specific_resistance_fOhm_m2": 2.25, "conductance_per_fOhm_m2": 0.2572, "perfect_crystal's_ballistic_conductance_per_fOhm_m2": 0.611, "percent_of_channels_reflected": 57.9, "program's_estimate_of_the_k_sum's_error_in_the_conductance_percent": 0.7}, "PBEsol": {"specific_resistance_fOhm_m2": 1.94, "conductance_per_fOhm_m2": 0.2849, "perfect_crystal's_ballistic_conductance_per_fOhm_m2": 0.638, "percent_of_channels_reflected": 55.3, "program's_estimate_of_the_k_sum's_error_in_the_conductance_percent": 0.7}, "LAK": {"specific_resistance_fOhm_m2": 2.55, "conductance_per_fOhm_m2": 0.2359, "perfect_crystal's_ballistic_conductance_per_fOhm_m2": 0.593, "percent_of_channels_reflected": 60.3, "program's_estimate_of_the_k_sum's_error_in_the_conductance_percent": 0.7}}, "range_across_methods_as_percent_of_their_mean": 27.3, "resistivity_that_one_such_boundary_across_a_line_every_10_nm_would_add_uOhm_cm": {"r²SCAN": 22.5, "PBEsol": 19.4, "LAK": 25.5}, "copper_calculated_likewise": {"boundary": "Σ5 (210)[001] symmetric tilt boundary", "specific_resistance_fOhm_m2": {"r²SCAN": 0.142, "PBEsol": 0.14, "LAK": 0.146}, "this_boundary's_over_that": {"r²SCAN": 16, "PBEsol": 14, "LAK": 17}}, "the_boundary": {"about": "In r²SCAN, for the clean boundary in the periodic bicrystal. A bond joins atoms within 3.52 Å. An atom is disturbed if its neighbours lie, as a root mean square, over a tenth of the shortest bond from their places in either grain. The grains are distorted even in their middles, so the bicrystal's two boundaries interact. ", "lattice_constants_A": [2.936, 2.936, 4.638], "energy_J_m2": 0.288, "excess_volume_A3_per_A2": -0.05, "repeat's_area_A2": 24.7, "the_boundary's_plane_is": "a glide plane", "disturbed_atoms_per_nm2": 32.3, "net_bonds_missing_per_nm2": -4.0, "shortest_distances_A": {"bicrystal": {"Ti–Ti": 2.73}, "bulk": {"Ti–Ti": 2.87}}}, "its_electrons": {"method": "r²SCAN", "percent_reflected_at_0.15_eV_below_the_Fermi_level_at_it_and_0.15_eV_above": [59, 58, 55]}, "structure": {"repeat_in_the_plane_A": [[5.0848, 0.0, 0.0], [2.5424, 4.865, 0.0]], "lower_crystal": {"fills_the_heights_below_A": -0.024, "vectors_A": [[5.0848, 0.0, 0.0], [-2.5424, 4.865, 0.0], [-2.5424, 0.4429, 1.3995]], "atoms_A": [["Ti", 1.059, 4.533, 5.224], ["Ti", 2.754, 2.322, 5.924]]}, "atoms_between_A": [["Ti", 2.754, 0.551, 0.323], ["Ti", 3.603, 3.197, 1.033], ["Ti", 5.307, 0.993, 1.723], ["Ti", 6.145, 3.656, 2.422], ["Ti", 2.75, 1.439, 3.142], ["Ti", 3.6, 4.095, 3.83], ["Ti", 5.283, 1.879, 4.511], ["Ti", 6.153, 4.511, 5.232], ["Ti", 2.784, 2.31, 5.923], ["Ti", 1.047, 0.14, 6.605], ["Ti", 5.276, 2.79, 7.359], ["Ti", 3.619, 0.566, 8.051], ["Ti", 2.713, 3.205, 8.666], ["Ti", 1.112, 0.915, 9.403], ["Ti", 5.382, 3.592, 10.124], ["Ti", 3.523, 1.557, 10.748], ["Ti", 2.601, 4.34, 11.61], ["Ti", 1.316, 2.054, 12.333], ["Ti", 5.13, 4.486, 12.763], ["Ti", 3.872, 1.907, 13.485], ["Ti", 2.252, 3.989, 14.347], ["Ti", 1.568, 1.16, 14.972], ["Ti", 4.925, 3.347, 15.692], ["Ti", 3.984, 0.773, 16.43], ["Ti", 2.348, 2.998, 17.045], ["Ti", 1.463, 0.358, 17.736], ["Ti", 4.86, 2.572, 18.49], ["Ti", 6.598, 4.742, 19.172], ["Ti", 2.34, 2.078, 19.863], ["Ti", 4.012, 4.311, 20.585], ["Ti", 4.871, 1.662, 21.265], ["Ti", 6.564, 3.872, 21.954], ["Ti", 2.331, 1.223, 22.673], ["Ti", 4.036, 3.426, 23.372], ["Ti", 4.874, 0.764, 24.063], ["Ti", 6.568, 2.984, 24.772]], "upper_crystal": {"fills_the_heights_above_A": 25.119, "vectors_A": [[-5.0848, 0.0, 0.0], [2.5424, -4.865, 0.0], [2.5424, -0.4429, 1.3995]], "atoms_A": [["Ti", 6.568, 0.332, 17.772], ["Ti", 4.873, 2.543, 18.472]]}}, "notes_on_the_results": {"doubts": ["Few or none of the search's random starts led straight to this form, so a lower one may well exist."]}, "run_times": ["r²SCAN relaxation between two leads, in our DFT code (56 atoms): 81 s on 32 vCPUs (AMD EPYC).", "r²SCAN transmission in our DFT code (78 atoms): 78 s on one H100.", "PBEsol transmission in our DFT code (78 atoms): 55 s on one H100.", "LAK transmission in our DFT code (78 atoms): 83 s on one H100."]}